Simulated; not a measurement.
{"formula": "MgZn4O5", "space_group": "P3m1", "property": "point defect", "of": {"defect": "interstitial H"}, "method": {"name": "HSE06 supercell at one k-point, with the atoms held where r²SCAN left them after a search in PBEsol, and corrected for its size", "program": "VASP 6.6.1, with our DFT code for the band gap and the permittivities, and pydefect 0.10.1 for the correction", "known_error": "Hydrogen's levels were 0.09 eV from measured ones on average in eight semiconductors."}, "notes": ["Charges from +1 to −1 were calculated, in a supercell of 180 atoms whose images lie 9.7 Å apart. There, at one mean-value k-point, away from Γ, VASP relaxed twelve defect structures with PBEsol, and then, with r²SCAN, the best at each charge that the defect held. A relaxation stops, often at its first step in the second functional, once it is predicted to gain under 4 meV more in the first or 8 meV in the second, and that gain is counted. One that runs out of steps may have up to 50 meV left. The size correction (after Kumagai and Oba) uses a static permittivity of 8.1 to 8.7 by axis.", "Only its likeliest places were calculated, so a lower one may have been missed. Only the nearest neighbours are listed, so longer bonds may be left out.", "The remaining notes are on the crystal's structure and ground state.", "The gap of an oxide of Zn, Cd, In or tetravalent Sn in r²SCAN is often half the real one."], "caution": "Some of these results are doubtful; see the notes after them.", "structure": {"cell": {"a": 3.245, "c": 25.895}, "sites": [["Mg", "1a", 0, 0, 0], ["Mg", "1a", 0, 0, 0.1993], ["Zn", "1a", 0, 0, 0.3981], ["Zn", "1a", 0, 0, 0.5985], ["Zn", "1a", 0, 0, 0.799], ["Zn", "1b", "1/3", "2/3", 0.0984], ["Zn", "1b", "1/3", "2/3", 0.2978], ["Zn", "1b", "1/3", "2/3", 0.4983], ["Zn", "1b", "1/3", "2/3", 0.6988], ["Zn", "1b", "1/3", "2/3", 0.8992], ["O", "1a", 0, 0, 0.1229], ["O", "1a", 0, 0, 0.3215], ["O", "1a", 0, 0, 0.522], ["O", "1a", 0, 0, 0.7224], ["O", "1a", 0, 0, 0.9235], ["O", "1b", "1/3", "2/3", 0.0221], ["O", "1b", "1/3", "2/3", 0.2214], ["O", "1b", "1/3", "2/3", 0.4218], ["O", "1b", "1/3", "2/3", 0.6222], ["O", "1b", "1/3", "2/3", 0.8227]], "relaxed_in": "r²SCAN", "starting_structure": "a calculated one from the Materials Project"}, "values": {"host_band_gap_eV": 2.73, "stable_charges": [1, 0], "transition_levels": [{"charges": "+1/0", "above_valence_band_eV": 2.67, "below_conduction_band_eV": 0.05, "kind": "shallow donor"}]}, "ground_state": {"method": "r²SCAN", "program": "our DFT code", "energy_above_hull_meV_per_atom": 22, "magnetic_order": "none"}, "notes_on_the_results": {"notes": ["VASP then ran HSE06 on two of the defect's structures and on the perfect cell, with the atoms held. Those are the states that were stable in r²SCAN or might become so, and the hybrid hasn't tested any other charge. The valence-band top is the perfect cell's highest level, moved by r²SCAN's step from its k-point to the true top, and the gap of 2.7 eV is HSE06's by our DFT code.", "As the Fermi level rises through the gap, the defect's charge goes from +1 to 0. (+1/0) is shallow: no deeper state of its electron was found, and a hydrogen-like model with a calculated band mass of 0.27 free-electron masses binds it by roughly 0.054 eV. No negative state was found to be stable in the gap.", "Counting from the valence-band top, the study from r²SCAN's energies, in the same gap, has (+1/0) shallow, about 0.054 eV from the conduction-band bottom by a hydrogen-like model.", "At a charge of +1, it has 1 O at 0.96 Å, and one Zn atom has moved 0.7 Å away from it.", "In HSE06 some of the charge is in a band at a charge of 0, so that state is left out.", "These further numbers aren't settled. A state at a charge of 0 isn't counted, since some of the charge is in a band. If it is counted, then by HSE06's own states, at +1 and 0, (+1/0) lies 0.33 eV inside the conduction band. The energy of so spread an electron depends on the cell. At its one k-point, the perfect crystal's lowest empty level lies 0.63 eV above the conduction-band bottom, and the electron gains up to 0.06 eV by exchange with itself.", "A shallow level's depth isn't the hybrid's own, since the model takes its mass and permittivity from the study in r²SCAN. HSE06 often makes so wide a gap too narrow, by a few tenths of an eV or, in the widest, by over 2 eV, so levels may lie further from one edge or both than is given, and one just inside the true gap may be missed."]}, "run_times": {"this_property": ["Our DFT code, r²SCAN single point (20 atoms, 49 k-points): 9 s on 4 vCPUs (AMD EPYC).", "Our DFT code, HSE06 single point (20 atoms, 144 k-points): 2.2 min on 16 vCPUs (AMD EPYC).", "Our DFT code, r²SCAN single point with band energies (20 atoms, 144 k-points, bands at 4 k-points): 19 s on 4 vCPUs (AMD EPYC).", "Our DFT code, r²SCAN DFPT Γ-point phonons, permittivity and Born charges with their ground state (20 atoms, 144 k-points, further k-points of its own for the field's response): 92 s on 16 vCPUs (AMD EPYC).", "pydefect, finite-size charge corrections, 13 runs: 2 to 3 s each on 4 vCPUs, summing to 34 s.", "Its runs, timed or not, include those on the perfect crystal, and the semilocal search for the defect's structures."]}}